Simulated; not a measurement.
{"material": "amorphous Y₀.₈Ga₀.₂O₁.₅ on monolayer MoS₂", "family": "amorphous insulators on monolayer channels", "design": {"channel": "MoS2", "host": "Y", "guest": "Ga", "share": 0.2, "nitrogen": 0}, "what": "one cell of amorphous Y₀.₈Ga₀.₂O₁.₅", "formula": "Ga8Y32O60", "method": "Quenched from the melt with the learned potential PET-MAD, which also gave the vibrations, and relaxed with its cell in r²SCAN (our DFT code). The gap with vibrations is from one snapshot, so its difference from the gap at rest is noisy. A gap is at Γ. It passes over one filled level for every 20 anions, and up to as many empty ones that are spread over fewer than ten atoms. The optical permittivity is from r²SCAN in VASP.", "check_against_measurements": {"summary": "This method failed its check, against 20 barriers for holes by photoemission on MoS₂ and WS₂ of one or more layers. A change of insulator was 1.31 eV off (root mean square), where 0.5 was allowed and predicting no change gives 1.28. The values were 1.0 eV off, and the worst, one each of TiO₂ and ZnO, 2.5 eV. Three changes of channel on silica were 0.95 eV off, against 0.57. Six conduction edges by internal photoemission were from 0.4 eV too low to 1.4 eV too high. These figures are from before hydrogen was tethered to the anions in the melt. The channel's gap, which the barrier for electrons subtracts, is unchecked, as are the density, the permittivity and the bonds.", "properties": {}}, "caveats": ["By our own rule, a cell is partly crystallised if its cations' strongest Bragg peak is over half a perfect crystal's. Glassy ones have 0.15 to 0.4 of it, and some lie between.", "The hybrid's gaps of these glasses can miss those of real films by about 2 eV either way. Silica's is 9.9 eV against a measured 8.9 (Afanas'ev and Stesmans, 2000)."], "quench_ps": 14.1, "partly_crystallised": false, "density_g_cm3": 4.989, "optical_permittivity_zz": 3.711, "gap_ev": {"r2scan": 3.791, "hse06": 4.81, "dielectric_dependent_pbe0": 5.723, "dielectric_dependent_pbe0_with_vibrations": 5.674}, "cations": {"Ga": {"anions_around": 4.0, "median_bond_angstrom": 1.853}, "Y": {"anions_around": 6.375, "median_bond_angstrom": 2.298}}, "largest_force_left_ev_angstrom": 0.016, "structure_from_learned_potential": {"lattice_angstrom": [[11.351, 0.0, 0.0], [0.0, 11.351, 0.0], [0.0, 0.0, 11.351]], "sites_fractional": [["Ga", 0.2179, 0.6765, 0.449], ["O", 0.572, 0.4796, 0.7334], ["O", 0.9923, 0.1146, 0.4139], ["Y", 0.8899, 0.7831, 0.3872], ["Y", 0.5033, 0.24, 0.1442], ["Y", 0.2518, 0.201, 0.2651], ["Y", 0.9844, 0.6352, 0.1586], ["Y", 0.5331, 0.7127, 0.4149], ["O", 0.7555, 0.6785, 0.812], ["O", 0.6792, 0.9716, 0.8677], ["O", 0.8038, 0.5756, 0.0875], ["Y", 0.3021, 0.8533, 0.2017], ["O", 0.2786, 0.6747, 0.2993], ["Y", 0.8789, 0.3128, 0.7358], ["O", 0.6315, 0.3371, 0.271], ["Y", 0.1546, 0.3236, 0.9795], ["Y", 0.6495, 0.9224, 0.2166], ["O", 0.0104, 0.3492, 0.5828], ["Ga", 0.5116, 0.4349, 0.3335], ["Y", 0.8316, 0.0837, 0.5323], ["O", 0.4598, 0.2109, 0.8371], ["O", 0.6578, 0.805, 0.0534], ["Y", 0.3443, 0.0871, 0.9424], ["O", 0.1293, 0.5603, 0.5157], ["Y", 0.5917, 0.3511, 0.874], ["Ga", 0.007, 0.3183, 0.2098], ["O", 0.6571, 0.9857, 0.5861], ["O", 0.7004, 0.7828, 0.3367], ["Y", 0.3367, 0.5497, 0.1663], ["Ga", 0.7409, 0.2273, 0.3264], ["Ga", 0.0962, 0.8204, 0.983], ["O", 0.9666, 0.7157, 0.9758], ["Y", 0.9342, 0.5226, 0.5094], ["O", 0.922, 0.1314, 0.6991], ["Ga", 0.6816, 0.0716, 0.0013], ["Y", 0.0465, 0.0265, 0.7961], ["O", 0.6924, 0.0734, 0.3404], ["Y", 0.1445, 0.4659, 0.6894], ["O", 0.5163, 0.4819, 0.4857], ["O", 0.8638, 0.6932, 0.563], ["Y", 0.4966, 0.043, 0.4413], ["O", 0.9942, 0.587, 0.7203], ["O", 0.783, 0.462, 0.6295], ["O", 0.0865, 0.1997, 0.1283], ["O", 0.9532, 0.8365, 0.2111], ["Y", 0.9042, 0.5584, 0.8819], ["Y", 0.6169, 0.623, 0.1035], ["O", 0.0217, 0.9645, 0.9911], ["O", 0.5356, 0.0389, 0.0694], ["O", 0.5227, 0.5841, 0.2662], ["O", 0.4764, 0.8768, 0.3096], ["O", 0.5773, 0.4385, 0.0497], ["Y", 0.2836, 0.6638, 0.9143], ["O", 0.1975, 0.1608, 0.8367], ["O", 0.7717, 0.2688, 0.4777], ["Y", 0.4185, 0.5707, 0.6556], ["Y", 0.0329, 0.7667, 0.6583], ["O", 0.3606, 0.7137, 0.5308], ["O", 0.1737, 0.7261, 0.0911], ["O", 0.382, 0.3794, 0.2533], ["O", 0.1866, 0.0023, 0.2661], ["O", 0.2474, 0.6189, 0.7321], ["O", 0.9989, 0.434, 0.0969], ["O", 0.2535, 0.4875, 0.0003], ["O", 0.69, 0.2439, 0.7332], ["O", 0.8582, 0.2531, 0.217], ["Y", 0.7765, 0.384, 0.0862], ["O", 0.3326, 0.9104, 0.023], ["Y", 0.5012, 0.8502, 0.9407], ["Ga", 0.6941, 0.5851, 0.6921], ["O", 0.6112, 0.693, 0.5988], ["Y", 0.5803, 0.0841, 0.7342], ["O", 0.0362, 0.3822, 0.8401], ["Y", 0.1528, 0.9895, 0.4694], ["O", 0.2136, 0.1854, 0.4951], ["O", 0.1699, 0.8149, 0.8397], ["O", 0.3449, 0.9779, 0.5356], ["Y", 0.6231, 0.3443, 0.5781], ["O", 0.4354, 0.7293, 0.8043], ["O", 0.7995, 0.0049, 0.0918], ["Y", 0.7566, 0.8291, 0.6548], ["O", 0.1041, 0.3384, 0.3337], ["O", 0.8971, 0.9108, 0.533], ["O", 0.4313, 0.1441, 0.2958], ["O", 0.9293, 0.5991, 0.3346], ["Y", 0.9885, 0.0247, 0.1749], ["O", 0.1405, 0.9437, 0.6566], ["O", 0.3227, 0.3905, 0.6692], ["Ga", 0.067, 0.252, 0.4685], ["O", 0.6701, 0.2289, 0.0188], ["O", 0.4314, 0.6826, 0.0548], ["Y", 0.323, 0.2066, 0.663], ["O", 0.4979, 0.1887, 0.5772], ["O", 0.425, 0.9762, 0.7942], ["O", 0.3206, 0.2246, 0.0761], ["Y", 0.3217, 0.8529, 0.6857], ["O", 0.7902, 0.4026, 0.8943], ["O", 0.1076, 0.7972, 0.464], ["Y", 0.8271, 0.8516, 0.9547], ["O", 0.9114, 0.8733, 0.7768]]}, "structure_after_r2scan": {"lattice_angstrom": [[11.281, -0.24, -0.015], [-0.24, 11.446, -0.204], [-0.015, -0.204, 11.254]], "sites_fractional": [["Ga", 0.2159, 0.6708, 0.4475], ["O", 0.5723, 0.4844, 0.7394], ["O", 0.9868, 0.1098, 0.3973], ["Y", 0.8804, 0.7739, 0.3841], ["Y", 0.5056, 0.2337, 0.1463], ["Y", 0.2531, 0.2008, 0.265], ["Y", 0.9949, 0.6398, 0.1557], ["Y", 0.5305, 0.7176, 0.4171], ["O", 0.7596, 0.6851, 0.8112], ["O", 0.6823, 0.9742, 0.8659], ["O", 0.811, 0.5846, 0.0863], ["Y", 0.3039, 0.8504, 0.1994], ["O", 0.2664, 0.673, 0.2924], ["Y", 0.8722, 0.3135, 0.7283], ["O", 0.6279, 0.3373, 0.2818], ["Y", 0.1528, 0.3243, 0.9753], ["Y", 0.6528, 0.9258, 0.2148], ["O", 0.0016, 0.3461, 0.5738], ["Ga", 0.5082, 0.4334, 0.3384], ["Y", 0.8243, 0.0799, 0.5182], ["O", 0.4572, 0.208, 0.8427], ["O", 0.6619, 0.8071, 0.0505], ["Y", 0.3341, 0.0826, 0.9385], ["O", 0.134, 0.5485, 0.5097], ["Y", 0.5893, 0.3567, 0.8793], ["Ga", 0.0113, 0.3227, 0.2098], ["O", 0.651, 0.9822, 0.5818], ["O", 0.6957, 0.7684, 0.3137], ["Y", 0.3422, 0.5449, 0.1686], ["Ga", 0.74, 0.2357, 0.3321], ["Ga", 0.1044, 0.8252, 0.9728], ["O", 0.97, 0.7198, 0.9707], ["Y", 0.9357, 0.5231, 0.5091], ["O", 0.9087, 0.1314, 0.6927], ["Ga", 0.6909, 0.075, 0.0038], ["Y", 0.0348, 0.0394, 0.7935], ["O", 0.694, 0.0782, 0.3404], ["Y", 0.1449, 0.4579, 0.6835], ["O", 0.5138, 0.4781, 0.4928], ["O", 0.8606, 0.6936, 0.5647], ["Y", 0.492, 0.0413, 0.4403], ["O", 0.9976, 0.5838, 0.7122], ["O", 0.7808, 0.4657, 0.6305], ["O", 0.083, 0.2016, 0.1253], ["O", 0.954, 0.836, 0.2154], ["Y", 0.9004, 0.5637, 0.874], ["Y", 0.6267, 0.6338, 0.1208], ["O", 0.0339, 0.9662, 0.9891], ["O", 0.5463, 0.0336, 0.0765], ["O", 0.5178, 0.5816, 0.2751], ["O", 0.4802, 0.8762, 0.3112], ["O", 0.5857, 0.4457, 0.0592], ["Y", 0.2883, 0.6619, 0.9175], ["O", 0.194, 0.1657, 0.8373], ["O", 0.7674, 0.2668, 0.4892], ["Y", 0.4207, 0.5698, 0.6571], ["Y", 0.03, 0.7687, 0.664], ["O", 0.3609, 0.7085, 0.531], ["O", 0.1743, 0.7319, 0.0827], ["O", 0.3797, 0.3747, 0.2527], ["O", 0.1872, 0.9989, 0.2653], ["O", 0.2536, 0.6032, 0.7389], ["O", 0.0059, 0.4374, 0.0999], ["O", 0.2592, 0.4858, 0.0006], ["O", 0.682, 0.251, 0.737], ["O", 0.8552, 0.2763, 0.2264], ["Y", 0.7805, 0.3938, 0.0884], ["O", 0.3321, 0.9077, 0.0196], ["Y", 0.5052, 0.8546, 0.9414], ["Ga", 0.695, 0.5898, 0.6882], ["O", 0.6131, 0.6952, 0.5976], ["Y", 0.58, 0.0858, 0.7365], ["O", 0.0361, 0.3787, 0.835], ["Y", 0.1474, 0.9848, 0.4707], ["O", 0.2048, 0.1798, 0.5002], ["O", 0.1741, 0.8016, 0.8283], ["O", 0.3375, 0.9712, 0.5302], ["Y", 0.6155, 0.344, 0.582], ["O", 0.4374, 0.733, 0.8029], ["O", 0.8081, 0.0093, 0.0924], ["Y", 0.7551, 0.8365, 0.6567], ["O", 0.1128, 0.3337, 0.3344], ["O", 0.8923, 0.9111, 0.5263], ["O", 0.4308, 0.1432, 0.2983], ["O", 0.9327, 0.5977, 0.3327], ["Y", 0.9974, 0.0226, 0.1809], ["O", 0.1374, 0.9535, 0.6637], ["O", 0.3234, 0.3843, 0.6688], ["Ga", 0.0641, 0.2476, 0.4629], ["O", 0.6719, 0.2309, 0.0195], ["O", 0.4352, 0.6869, 0.065], ["Y", 0.3193, 0.2032, 0.6666], ["O", 0.4947, 0.183, 0.5823], ["O", 0.4246, 0.9751, 0.7941], ["O", 0.3227, 0.2158, 0.078], ["Y", 0.3185, 0.8506, 0.6839], ["O", 0.7912, 0.4053, 0.8953], ["O", 0.1115, 0.7903, 0.4778], ["Y", 0.8313, 0.85, 0.9563], ["O", 0.9118, 0.8784, 0.7774]]}, "run_times": ["r²SCAN and HSE06 on the channel in our DFT code, 2 runs (3 to 12 atoms): 8 to 30 s each on 16 vCPUs (AMD EPYC, Intel Xeon).", "melt, quench and vibrations of the glass with PET-MAD, 6 runs (100 atoms): 1,269 to 1,953 s each on 4 vCPUs (AMD EPYC).", "r²SCAN relaxation of the glass in our DFT code, 6 runs (100 atoms): 99 to 642 s each on 16 vCPUs (AMD EPYC, Intel Xeon).", "levels of the glass in our DFT code, once with HSE06 and twice with dielectric-dependent PBE0, 6 runs (100 atoms): 203 to 307 s each on 16 vCPUs (AMD EPYC).", "melt and quench of the film with PET-MAD, 16 runs (127 atoms): 789 to 1,970 s each on 4 vCPUs (AMD EPYC, Intel Xeon).", "relaxation of the sheet on the film with PET-MAD and D3, 16 runs (163 atoms): 282 to 699 s each on 4 vCPUs (AMD EPYC, Intel Xeon).", "r²SCAN+rVV10 relaxation of the stack in our DFT code, 16 runs (163 atoms): 71 to 140 s each on 16 vCPUs (AMD EPYC)."]}